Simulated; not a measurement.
{"formula": "GaPO4", "space_group": "P2_1", "property": "refractive index and optical absorption", "method": {"name": "r²SCAN by independent particles, moved to HSE06's gap, without excitons, local fields, phonons or spin–orbit coupling", "program": "dft", "known_error": "In our tests on 54 crystals with direct gaps over 1.2 eV, it missed the refractive index measured below the gap by 3% on average, while Abbe numbers were about a quarter too high, and absorption near the edge was often only half the measured."}, "notes": ["The onsets share the error of HSE06's gap. In our tests on 19 crystals other than halides to which it gave over 6 eV, HSE06 missed the measured gap, mostly an edge of absorption, by 0.65 eV on average, and was usually too narrow.", "The remaining notes are on the crystal's structure and ground state.", "The gap in r²SCAN is typically 20 to 30% too narrow, by our tests."], "caution": "The crystal's structure or ground state is in some doubt; see the notes after the results.", "structure": {"cell": {"a": 4.901, "b": 8.32, "c": 5.043, "beta": 118.84}, "sites": [["Ga", "2a", 0.0583, 0, 0.3343], ["P", "2a", 0.2652, 0.6251, 0.316], ["O", "2a", 0.0722, 0.5022, 0.3836], ["O", "2a", 0.1271, 0.7916, 0.2869], ["O", "2a", 0.2591, 0.5747, 0.0204], ["O", "2a", 0.3951, 0.1273, 0.4309]], "relaxed_in": "r²SCAN", "starting_structure": "a calculated one from the Alexandria database"}, "values": {"refractive_index_at_long_wavelengths": 1.52, "electronic_permittivity": 2.3, "refractive_index_at_589_nm": 1.53, "birefringence_at_long_wavelengths": 0.003, "birefringence_at_589_nm": 0.003, "abbe_number": 75, "onset_of_direct_absorption_at_1_per_μm_eV": 7.6, "onset_above_band_gap_eV": 0.94, "onset_of_direct_absorption_at_10_per_μm_eV": 8.17, "direct_absorption_at_589_nm_per_μm": 0, "efficiency_of_an_ideal_solar_cell_0.5_μm_thick_by_direct_absorption_percent": 0.0}, "measured": ["Measured on GaPO4 (P3121): electronic permittivity 2.57 (optical).", "Measured on GaPO4 (cristobalite type): refractive index 1.56 (at 589 nm).", "Measured on GaPO4 (quartz type, P3121): refractive index 1.603 (at 589 nm)."], "ground_state": {"method": "r²SCAN", "program": "dft", "energy_above_hull_meV_per_atom": 22, "magnetic_order": "none"}, "notes_on_the_results": {"notes": ["Every transition is moved up by 1.25 eV, which makes the least direct gap 6.68 eV, as in HSE06. The band gap in HSE06 is 6.66 eV, and without phonons nothing is absorbed between the two.", "The transition across r²SCAN's least direct gap, at Γ, is forbidden or nearly so: its Kane energy 2|p|²/m is under 0.01 eV. The first transition at that point whose mean Kane energy is 1 eV or more lies 1.31 eV higher.", "Direct absorption that is under 1 per μm, but can still matter in a thick piece, begins at the least direct gap of 6.68 eV.", "Some polarisation reaches 1 per μm at 7.49 eV, and at 7.67 eV all of them do, a spread of 0.18 eV. The first polarisation lies at 4° from c and the last nearly perpendicular to the bc plane, 90° apart.", "Up to 14 eV, the mean ε₂, smoothed by 0.1 eV, has peaks of 1.9 at 9.2 eV, 2.4 at 12.2 eV and 2.9 at 13.5 eV.", "The remaining notes are on the crystal's structure and ground state.", "The crystal lies 22 meV per atom above another structure of this formula, a measured one (COD 1518035) in space group P3_121."]}, "run_times": {"this_property": ["HSE06 single point with band energies (12 atoms, 32 k-points, bands at 3 k-points): 15 s on 16 vCPUs (Intel Xeon).", "r²SCAN single point with independent-particle optics (12 atoms, 108 k-points, 81 bands, k·p interpolation between the k-points): 50 s on 4 vCPUs (Intel Xeon).", "r²SCAN single point with independent-particle optics (12 atoms, 108 k-points, 1 k-point for the optics, 24 empty bands): 21 s on 4 vCPUs (Intel Xeon).", "Together these used 8.7 vCPU-minutes."]}}